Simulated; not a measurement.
{"formula": "HfTaTe4", "space_group": "C2/m", "property": "electric field gradients and quadrupole couplings", "method": {"name": "r²SCAN+rVV10", "program": "dft", "known_error": "In our tests on 74 crystals, 83 quadrupole couplings of various elements lay typically 10% from the measured ones, and within 25% four times in five, though small ones can be far off."}, "notes": ["The gradients are for atoms at rest. Vzz is the tensor's principal value of largest size. A coupling is the size of eQVzz/h, for the isotope's tabulated quadrupole moment Q (Stone, IAEA, INDC(NDS)-0833, 2021). A site's number counts its element's sites in the structure's order.", "Spin–orbit coupling is left out, which can move the gradients at and beside Hf, Ta and Te. In our tests it moved some heavy elements' by next to nothing, and Bi's in Bi₂Se₃ by over half."], "caution": "Some of these results are doubtful; see the notes after them.", "structure": {"cell": {"a": 15.178, "b": 3.828, "c": 6.634, "beta": 116.15}, "sites": [["Hf", "2a", 0, 0, 0], ["Ta", "2d", 0, 0.5, 0.5], ["Te", "4i", 0.1294, 0, 0.469], ["Te", "4i", 0.369, 0, 0.0406]], "relaxed_in": "r²SCAN+rVV10", "starting_structure": "a calculated one from the Alexandria database"}, "values": {"sites": {"Hf": {"Vzz_1e21_V_per_m2": -14.7, "asymmetry": 0.24, "Vzz_axis": "at 50° to its shortest bond (to Te)", "isotope": "177Hf", "quadrupole_coupling_size_MHz": 1202, "highest_NQR_line_MHz": 256}, "Ta": {"Vzz_1e21_V_per_m2": -16.5, "asymmetry": 0.33, "isotope": "181Ta", "quadrupole_coupling_size_MHz": 1264, "highest_NQR_line_MHz": 268}, "Te1": {"Vzz_1e21_V_per_m2": -7.77, "asymmetry": 0.65}, "Te2": {"Vzz_1e21_V_per_m2": 5.59, "asymmetry": 0.9}}}, "ground_state": {"method": "r²SCAN+rVV10", "program": "dft", "energy_above_hull_meV_per_atom": 45, "magnetic_order": "none"}, "notes_on_the_results": {"notes": ["At Ta, Te1 and Te2, a coarser mesh of k-points may change the gradient by up to a quarter, or by 0.04 × 10²¹ V/m² where it is small.", "Where the asymmetry is near 1, Vzz's sign and axis say little."]}, "run_times": {"this_property": ["r²SCAN+rVV10 single point with electric field gradients, 2 runs (6 atoms): 12 s (1,080 k-points) and 30 s (3,024 k-points) on 16 vCPUs (AMD EPYC)."]}}